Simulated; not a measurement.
{"formula": "MgHfCoIr", "space_group": "F-43m", "property": "relaxed structure and formation energy", "method": {"name": "r²SCAN", "program": "dft", "known_error": "On magnetic metals in our tests, it missed measured formation enthalpies by 0.08 eV per atom and volumes by 2% on average. Its competing phases and elements may have used any of our builds. Put on one zero, their energies agreed within 0.13 meV per atom in nine of ten, but about one magnetic run in fifty ended in another state."}, "notes": ["A learned potential took the relaxation's first steps, and DFT finished it. No distortion of lower symmetry was looked for, except any that an order of spins or orbitals brings, so the crystal may be unstable against one.", "The values with spin–orbit coupling rest on a further run, with no atom moved and the spins started along c. All the others leave it out.", "The hull is built from a list of measured and predicted phases of these elements, in the same method. Most of those were relaxed by a learned potential and then loosely by DFT, which in a few left the potential's cell as it was.", "In our tests the cohesive energies of 22 transition metals missed by 0.4 eV per atom on average, and a compound carries its elements' errors in proportion.", "The states at the Fermi level are averaged over about 0.1 eV.", "Our list of phases has no other structure of this formula, so none was compared.", "r²SCAN puts the magnetic metals Cr, Fe and Co too low in energy beside many of their compounds, so one that has been made can seem unstable, most of all where that element is among its competing phases. In our tests, the formation energies of CoSb, Co₂P, Zr₂Co, HfCo₂, FeGe, FeSi and Cr₃Si lay about 0.1 to 0.2 eV per atom above measured ones, but those of Pt's alloys with Cr or Fe (CrPt₃, FePt, FePt₃ and Fe₃Pt) lay about as far below.", "A non-collinear magnetic order, of which none was calculated, may be lower.", "r²SCAN can give a metal moments that are too large, or that the real one lacks, and can choose the wrong order."], "caution": "Some of these results are doubtful; see the notes after them.", "structure": {"cell": {"a": 6.276}, "sites": [["Mg", "4a", 0, 0, 0], ["Hf", "4b", 0.5, 0.5, 0.5], ["Co", "4c", 0.25, 0.25, 0.25], ["Ir", "4d", 0.75, 0.75, 0.75]], "relaxed_in": "r²SCAN", "before_relaxation": {"source": "a calculated one from the Alexandria database", "space_group": "F-43m", "cell": {"a": 6.283}, "sites": [["Mg", "4a", 0, 0, 0], ["Hf", "4b", 0.5, 0.5, 0.5], ["Co", "4c", 0.25, 0.25, 0.25], ["Ir", "4d", 0.75, 0.75, 0.75]]}}, "values": {"formation_energy_eV_per_atom": -0.554, "energy_above_hull_meV_per_atom": 17, "cohesive_energy_eV_per_atom": 5.53, "band_gap_eV": 0.0, "states_at_fermi_level_per_eV_per_atom": 0.36, "unenhanced_sommerfeld_coefficient_mJ_per_K2_per_mol_of_atoms": 0.86, "density_g_per_cm3": 12.2, "volume_Å3_per_atom": 15.45, "magnetic_order": "antiferromagnetic", "kind_of_order_is_decided_in_this_method": true, "net_moment_μB_per_formula_unit": 0.0, "formation_energy_with_spin_orbit_eV_per_atom": -0.552, "band_gap_with_spin_orbit_eV": 0.0, "states_at_fermi_level_with_spin_orbit_per_eV_per_atom": 0.35, "dimensions_of_bonding": 3, "is_polar": false, "nearest_neighbours_Å": {"Hf–Co": 2.72, "Mg–Co": 2.72, "Mg–Ir": 2.72}, "neighbours": {"Mg": "4 Co at 2.72 Å, 4 Ir at 2.72 Å and 6 Hf at 3.14 Å", "Hf": "4 Co at 2.72 Å, 4 Ir at 2.72 Å and 6 Mg at 3.14 Å", "Co": "4 Mg at 2.72 Å, 4 Hf at 2.72 Å and 6 Ir at 3.14 Å", "Ir": "4 Mg at 2.72 Å, 4 Hf at 2.72 Å and 6 Co at 3.14 Å"}, "lowest_mixture_of_other_formulas": [{"formula": "MgHfIr2", "space_group": "Fm-3m", "share_of_atoms": 0.457, "formation_energy_eV_per_atom": -0.908, "structure_is_from": "the Materials Project"}, {"formula": "Hf6Co23", "space_group": "Fm-3m", "share_of_atoms": 0.195, "formation_energy_eV_per_atom": -0.211, "structure_is_from": "the Materials Project"}, {"formula": "HfCo", "space_group": "Pm-3m", "share_of_atoms": 0.191, "formation_energy_eV_per_atom": -0.412, "structure_is_from": "the Materials Project"}, {"formula": "Mg44Ir7", "space_group": "F-43m", "share_of_atoms": 0.157, "formation_energy_eV_per_atom": -0.228, "structure_is_from": "the Materials Project"}], "energy_above_that_mixture_meV_per_atom": 17}, "notes_on_the_results": {"notes": ["The formation energy is relative to hcp Mg, hcp Hf, ferromagnetic fcc Co (lower in r²SCAN than its usual form) and fcc Ir.", "In its magnetic order, a distortion strains the crystal by up to 0.6%, which is averaged out in the structure that is given."]}, "run_times": {"relaxation_and_ground_state": ["The learned potential PET-OMat, first guess at the structure, which DFT may not use (4 atoms): 11 s on 4 vCPUs (AMD EPYC).", "r²SCAN single point, 7 runs: from 6 s (4 atoms, 8×8×8 k-mesh, light settings) to 41 s (16 atoms, 128 k-points, spin-polarised, light settings) on 4 vCPUs (AMD EPYC), summing to 2.0 min.", "r²SCAN single point, 2 runs (spin-polarised): 34 s (8 atoms, 1,728 k-points) and 1.7 min (16 atoms, 864 k-points) on 16 vCPUs (AMD EPYC).", "r²SCAN relaxation (4 atoms, 9×9×9 k-mesh, spin-polarised, 5 steps): 16 s on 4 vCPUs (AMD EPYC).", "r²SCAN relaxation, 4 runs (spin-polarised): from 17 s (4 atoms, 15×15×15 k-mesh, 4 steps) to 47 s (8 atoms, 1,728 k-points, 4 steps) on 16 vCPUs (AMD EPYC), summing to 1.8 min.", "r²SCAN single point with band energies (8 atoms, 1,728 k-points, bands at 186 k-points, spin-polarised): 53 s on 16 vCPUs (AMD EPYC).", "r²SCAN single point with density of states (8 atoms, 245 k-points, 1,960-point k-mesh for the density of states, spin-polarised): 25 s on 16 vCPUs (AMD EPYC).", "r²SCAN+SOC single point with density of states (8 atoms, 245 k-points, 1,960-point k-mesh for the density of states): 38 s on 16 vCPUs (AMD EPYC).", "Together these used 1.8 vCPU-hours."]}}